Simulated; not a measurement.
{"formula": "FePd5", "space_group": "Cmmm", "property": "surface energy and work function", "of": {"face": "(0 0 1)", "terminations": ["3 Pd, with FePd2 at 1.96 Å beneath it as cut", "FePd2, with 3 Pd at 1.96 Å beneath it as cut"]}, "method": {"name": "r²SCAN on a slab", "program": "dft", "known_error": "In our r²SCAN tests on four faces of Fe and Ni, work functions were 0.25 to 1.0 eV too low, and Fe's mean surface energy matched measurement; other magnets' are untested."}, "notes": ["The slab was started in the crystal's magnetic order, and no other was tried at the face.", "The surface stress is rough: in our test on one face of a metal, it went from 0.8 to 1.9 N/m with the mesh and the thickness.", "The moments are sizes, for each element's outermost atoms, however deep those lie. Each is within a sphere whose radius is about 0.4 of its atom's shortest bond, so a change in that bond at the face changes the value by that alone.", "The cut breaks 35.9 Pd–Pd (2.70 to 2.81 Å) and 17.9 Fe–Pd (2.72 to 2.76 Å) bonds per nm², for the two new faces together.", "The slab's two sides differ, so its energy and stress are their means, and any pair of numbers is in the order of the terminations.", "The slab is bare and stoichiometric. A learned potential (PET-OMat) chose its cut and starting positions, from which r²SCAN relaxed it, with its middle held. A reconstruction may have been missed, and no other thickness was tried.", "The remaining notes are on the crystal's structure and ground state.", "r²SCAN can give a metal moments that are too large, or that the real one lacks, and can choose the wrong order."], "values": {"mean_surface_energy_J_per_m2": 1.77, "work_function_eV": [4.88, 4.7], "mean_tensile_surface_stress_averaged_over_directions_N_per_m": 2.0, "outer_atoms_move_out_from_slab_middle_A": [{"Pd": -0.06}, {"Fe": -0.2, "Pd": 0.05}], "moment_within_spheres_of_topmost_atoms_μB": [{"Pd": 0.28, "Fe": 3.59}, {"Pd": 0.3, "Fe": 3.61}], "their_moment_within_spheres_in_the_crystal_μB": [{"Pd": 0.39, "Fe": 3.59}, {"Pd": 0.35, "Fe": 3.59}]}, "structure": {"cell": {"a": 3.876, "b": 11.509, "c": 3.921}, "sites": [["Fe", "2a", 0, 0, 0], ["Pd", "2c", 0.5, 0, 0.5], ["Pd", "4i", 0, 0.3386, 0], ["Pd", "4j", 0, 0.1636, 0.5]], "relaxed_in": "r²SCAN", "starting_structure": "a calculated one from the Alexandria database", "slab": {"atoms": 18, "thickness_A": 11.8, "surface_cell": {"a": 3.88, "b": 6.07, "gamma": 108.6}}}, "ground_state": {"method": "r²SCAN", "program": "dft", "energy_above_hull_meV_per_atom": 0, "magnetic_order": "ferromagnetic"}, "run_times": {"this_property": ["The learned potential PET-OMat, first guess at the structure, which DFT may not use (6 atoms): 7 s on 4 vCPUs (Intel Xeon).", "The learned potential PET-OMat, screening and relaxations of candidate slabs, 4 runs (at most 96 atoms): from 17 s (1 face) to 96 s (13 faces) on 16 vCPUs, summing to 3.2 min.", "r²SCAN relaxation in a fixed cell (12 atoms, 100 k-points, spin-polarised, cell with vacuum, 4 steps): 28 s on 16 vCPUs (Intel Xeon).", "r²SCAN single point, 6 runs (spin-polarised): from 34 s (12 atoms, 196 k-points, cell with vacuum) to 95 s (36 atoms, 63 k-points, cell with vacuum) on 16 vCPUs (AMD EPYC), summing to 5.8 min.", "r²SCAN single point, 2 runs (6 atoms, spin-polarised): 60 s (3,332 k-points) and 73 s (2,352 k-points) on 4 vCPUs (Intel Xeon 6975P-C).", "r²SCAN relaxation in a fixed cell, 3 runs (spin-polarised, cell with vacuum, 4 steps): from 61 s (18 atoms, 60 k-points) to 1.8 min (36 atoms, 30 k-points) on 16 vCPUs (AMD EPYC), summing to 3.9 min.", "Together these used 3.7 vCPU-hours.", "These runs were for 4 cuts of its faces together."]}}